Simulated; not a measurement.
{"series": "Capture at the (+1/0) level of Ba on a cation's site, in several hosts", "what_changes": "the host", "about": "These values are gathered from the members' own records, and the series may have further members that aren't given here. A pair of members is compared in the methods that have both. The methods disagree on it if two put it in opposite orders, each by more than any stated margin, and it's otherwise too close to tell if one is within that margin. Signs are counted likewise. A percentage is null where the mean size is within the margin. Agreement between methods doesn't show that they're right.", "quantities": [{"quantity": "the level above the valence band, in eV", "methods_and_checks": ["DFT, in supercells of 120 to 224 sites, with the screened hybrid HSE06, r²SCAN with 1/ε∞ of exact exchange (DD-r²SCAN), the middle-range hybrid HISS and plain r²SCAN. Each has its own band edges and its own curves, along the line between the two charges' minima. A small v is a vacancy. HSE06's levels passed their lab check, missing 55 measured ones, mostly in Si, Ge and GaN, by 0.13 eV on average (10% of the gap), while HISS's and r²SCAN's failed it. HSE06's differences within a host missed by 0.14 eV, nearly their own mean size, its only three in oxides were about 0.4 eV too shallow, and no gate oxide or silicon nitride was checked."], "members": [{"member": "Ba_Zr in monoclinic ZrO₂", "note": "Its own record has further notes. The search for starts, in HSE06 or r²SCAN, met a state well under its own lowest Ba_Zr(+1), at this charge or another, in which the host had rearranged further or another defect had formed. That state wasn't taken as a start.", "HSE06": 0.73, "DD-r²SCAN": 1.14, "HISS": 1.21, "r²SCAN": 0.16}, {"member": "Ba_Hf in monoclinic HfO₂", "HSE06": 0.73, "DD-r²SCAN": 1.2, "HISS": 1.21}]}, {"quantity": "the mean of the two charges' relaxation energies, in eV", "methods_and_checks": ["DFT, in supercells of 120 to 224 sites, with the screened hybrid HSE06, r²SCAN with 1/ε∞ of exact exchange (DD-r²SCAN), the middle-range hybrid HISS and plain r²SCAN. Each has its own band edges and its own curves, along the line between the two charges' minima. A small v is a vacancy. These missed their lab check: 20 in HSE06, mostly in GaN, were too large by 0.17 eV on average (53% of their mean), as an offset and not a factor, though changes within a host were good to 28%."], "members": [{"member": "Ba_Zr in monoclinic ZrO₂", "note": "Its own record has further notes. HSE06's, DD-r²SCAN's and r²SCAN's rest on an extended curve.", "HSE06": 1.28, "DD-r²SCAN": 1.35, "HISS": 1.44}, {"member": "Ba_Hf in monoclinic HfO₂", "note": "HSE06's, DD-r²SCAN's and r²SCAN's rest on an extended curve.", "HSE06": 1.24, "DD-r²SCAN": 1.33, "HISS": 1.4}]}, {"quantity": "the classical barrier to capturing an electron, in eV, where the level is in the gap and the curves give one under 2.5", "methods_and_checks": ["DFT, in supercells of 120 to 224 sites, with the screened hybrid HSE06, r²SCAN with 1/ε∞ of exact exchange (DD-r²SCAN), the middle-range hybrid HISS and plain r²SCAN. Each has its own band edges and its own curves, along the line between the two charges' minima. A small v is a vacancy. These missed their lab check: half of 16 in HSE06 were 0.12 to 2.3 eV where the measured activation energy is under 0.09, so a high one doesn't show that the real capture is slow."], "members": [{"member": "Ba_Zr in monoclinic ZrO₂", "note": "Its own record has further notes. DD-r²SCAN's and r²SCAN's rest on an extended curve."}, {"member": "Ba_Hf in monoclinic HfO₂", "note": "HSE06's and r²SCAN's rest on an extended curve."}]}, {"quantity": "the classical barrier to capturing a hole, in eV, where the level is in the gap and the curves give one under 2.5", "methods_and_checks": ["DFT, in supercells of 120 to 224 sites, with the screened hybrid HSE06, r²SCAN with 1/ε∞ of exact exchange (DD-r²SCAN), the middle-range hybrid HISS and plain r²SCAN. Each has its own band edges and its own curves, along the line between the two charges' minima. A small v is a vacancy. These missed their lab check: half of 16 in HSE06 were 0.12 to 2.3 eV where the measured activation energy is under 0.09, so a high one doesn't show that the real capture is slow."], "members": [{"member": "Ba_Zr in monoclinic ZrO₂", "note": "Its own record has further notes. HSE06's, DD-r²SCAN's and r²SCAN's rest on an extended curve.", "HSE06": 0.04, "DD-r²SCAN": 0.0, "HISS": 0.01}, {"member": "Ba_Hf in monoclinic HfO₂", "note": "HSE06's, DD-r²SCAN's and r²SCAN's rest on an extended curve.", "HSE06": 0.03, "DD-r²SCAN": 0.0, "HISS": 0.0}]}]}